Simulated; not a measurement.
{"series": "Core levels of the products of the adsorption of NF3 on monoclinic HfO₂(001)", "what_changes": "how the surface is ended", "about": "These values are gathered from the members' own records, and the series may have further members that aren't given here. A pair of members is compared in the methods that have both. The methods disagree on it if two put it in opposite orders, each by more than any stated margin, and it's otherwise too close to tell if one is within that margin. Signs are counted likewise. A percentage is null where the mean size is within the margin. Agreement between methods doesn't show that they're right.", "quantities": [{"quantity": "F 1s binding energy from the clean face's vacuum level, in eV", "methods_and_checks": ["Plane-wave PAW DFT in VASP 6.6.1, as the difference of total energies with and without a core hole, corrected on a surface for the hole's periodic images. Each functional takes the same structure, which r²SCAN+rVV10 in our DFT code relaxed, mostly from a learned potential's proposal. Each element's binding energies are tied to one measured line, so the functionals' agreement on their size shows little, and it's their changes between members that test them. The runs have a frozen core, and on our test molecules r²SCAN's 2p shifts of Al, Si, P and S were on average 6 to 7% larger than all-electron PySCF's, by up to 0.6 eV, and some metals' were off by as large a share or more. A small shift whose initial- and final-state parts nearly cancel can be off by a larger one. A member with unlike atoms of an element gives the sort that its note names. Unless the quantity names an element, that atom can be of another element from one member to the next, as the one that binds comes first. Outside metals each face has its own zero, its vacuum level, so a change of binding energy between faces includes that of their potentials, and spectra wouldn't show it as it stands. Members can differ in their site and coverage, and their own records have the known errors."], "members": [{"member": "bare monoclinic HfO₂(001)", "note": "1s of F, bonded to 2 Hf of the surface; its sort is unchecked against measurements", "r²SCAN": 690.57, "HSE06": 690.5, "PBEsol": 690.58}, {"member": "fluorinated monoclinic HfO₂(001), with 7.6 bridging F per nm²", "note": "1s of F, bonded to 2 Hf of the surface; its sort is unchecked against measurements", "r²SCAN": 692.01, "HSE06": 692.02, "PBEsol": 691.9}, {"member": "aminated monoclinic HfO₂(001), with 3.8 bridging NH₂ and 3.8 bridging OH per nm²", "note": "1s of F, bonded to 2 Hf of the surface; its sort is unchecked against measurements", "r²SCAN": 689.27, "HSE06": 689.19, "PBEsol": 689.23}, {"member": "hydroxylated monoclinic HfO₂(001), with 7.6 bridging OH per nm²", "note": "1s of F, bonded to 2 Hf of the surface; its sort is unchecked against measurements", "r²SCAN": 689.91, "HSE06": 689.87, "PBEsol": 689.88}], "agreement": {"margin": 0.1, "all methods": {"on_each_member's_sign": {"agree": 4, "disagree": 0}, "on_each_pair's_order": {"agree": 6, "disagree": 0}}, "HSE06 against r²SCAN": {"on_each_member's_sign": {"agree": 4, "disagree": 0}, "on_each_pair's_order": {"agree": 6, "disagree": 0}, "mean_difference": -0.045, "mean_absolute_difference_as_percent_of_the_mean_size": 0.0, "mean_absolute_difference_in_changes_between_members_as_percent_of_their_mean_size": 3.4}, "PBEsol against r²SCAN": {"on_each_member's_sign": {"agree": 4, "disagree": 0}, "on_each_pair's_order": {"agree": 6, "disagree": 0}, "mean_difference": -0.0425, "mean_absolute_difference_as_percent_of_the_mean_size": 0.0, "mean_absolute_difference_in_changes_between_members_as_percent_of_their_mean_size": 4.2}}}, {"quantity": "shift from free NF3's F bonded to N, in eV", "methods_and_checks": ["Plane-wave PAW DFT in VASP 6.6.1, as the difference of total energies with and without a core hole, corrected on a surface for the hole's periodic images. Each functional takes the same structure, which r²SCAN+rVV10 in our DFT code relaxed, mostly from a learned potential's proposal. Each element's binding energies are tied to one measured line, so the functionals' agreement on their size shows little, and it's their changes between members that test them. The runs have a frozen core, and on our test molecules r²SCAN's 2p shifts of Al, Si, P and S were on average 6 to 7% larger than all-electron PySCF's, by up to 0.6 eV, and some metals' were off by as large a share or more. A small shift whose initial- and final-state parts nearly cancel can be off by a larger one. A member with unlike atoms of an element gives the sort that its note names. Unless the quantity names an element, that atom can be of another element from one member to the next, as the one that binds comes first. Outside metals each face has its own zero, its vacuum level, so a change of binding energy between faces includes that of their potentials, and spectra wouldn't show it as it stands. Members can differ in their site and coverage, and their own records have the known errors."], "members": [{"member": "bare monoclinic HfO₂(001)", "note": "1s of F, bonded to 2 Hf of the surface; counted from free NF3's F bonded to N; its sort is unchecked against measurements", "r²SCAN": -4.23, "HSE06": -4.35, "PBEsol": -4.19}, {"member": "fluorinated monoclinic HfO₂(001), with 7.6 bridging F per nm²", "note": "1s of F, bonded to 2 Hf of the surface; counted from free NF3's F bonded to N; its sort is unchecked against measurements", "r²SCAN": -2.79, "HSE06": -2.83, "PBEsol": -2.88}, {"member": "aminated monoclinic HfO₂(001), with 3.8 bridging NH₂ and 3.8 bridging OH per nm²", "note": "1s of F, bonded to 2 Hf of the surface; counted from free NF3's F bonded to N; its sort is unchecked against measurements", "r²SCAN": -5.53, "HSE06": -5.67, "PBEsol": -5.55}, {"member": "hydroxylated monoclinic HfO₂(001), with 7.6 bridging OH per nm²", "note": "1s of F, bonded to 2 Hf of the surface; counted from free NF3's F bonded to N; its sort is unchecked against measurements", "r²SCAN": -4.88, "HSE06": -4.98, "PBEsol": -4.89}], "agreement": {"margin": 0.1, "all methods": {"on_each_member's_sign": {"agree": 4, "disagree": 0}, "on_each_pair's_order": {"agree": 6, "disagree": 0}}, "HSE06 against r²SCAN": {"on_each_member's_sign": {"agree": 4, "disagree": 0}, "on_each_pair's_order": {"agree": 6, "disagree": 0}, "mean_difference": -0.1, "mean_absolute_difference_as_percent_of_the_mean_size": 2.3, "mean_absolute_difference_in_changes_between_members_as_percent_of_their_mean_size": 3.6}, "PBEsol against r²SCAN": {"on_each_member's_sign": {"agree": 4, "disagree": 0}, "on_each_pair's_order": {"agree": 6, "disagree": 0}, "mean_difference": -0.02, "mean_absolute_difference_as_percent_of_the_mean_size": 0.9, "mean_absolute_difference_in_changes_between_members_as_percent_of_their_mean_size": 4.5}}}, {"quantity": "shift from the substrate's own line, of a surface atom that the species has changed, in eV", "methods_and_checks": ["Plane-wave PAW DFT in VASP 6.6.1, as the difference of total energies with and without a core hole, corrected on a surface for the hole's periodic images. Each functional takes the same structure, which r²SCAN+rVV10 in our DFT code relaxed, mostly from a learned potential's proposal. Each element's binding energies are tied to one measured line, so the functionals' agreement on their size shows little, and it's their changes between members that test them. The runs have a frozen core, and on our test molecules r²SCAN's 2p shifts of Al, Si, P and S were on average 6 to 7% larger than all-electron PySCF's, by up to 0.6 eV, and some metals' were off by as large a share or more. A small shift whose initial- and final-state parts nearly cancel can be off by a larger one. A member with unlike atoms of an element gives the sort that its note names. Unless the quantity names an element, that atom can be of another element from one member to the next, as the one that binds comes first. Outside metals each face has its own zero, its vacuum level, so a change of binding energy between faces includes that of their potentials, and spectra wouldn't show it as it stands. Members can differ in their site and coverage, and their own records have the known errors."], "members": [{"member": "bare monoclinic HfO₂(001)", "note": "4f7/2 of surface Hf bonded to 5 O, and to 2 F of the species; its sort is unchecked against measurements", "r²SCAN": 0.43, "HSE06": 0.43, "PBEsol": 0.42}, {"member": "fluorinated monoclinic HfO₂(001), with 7.6 bridging F per nm²", "note": "4f7/2 of surface Hf bonded to 4 O and 2 F, and to F of the species; the mean of 1 at 0.04 and 1 at 1.00 in r²SCAN; its sort is unchecked against measurements", "r²SCAN": 0.52, "HSE06": 0.56, "PBEsol": 0.5}, {"member": "aminated monoclinic HfO₂(001), with 3.8 bridging NH₂ and 3.8 bridging OH per nm²", "note": "4f7/2 of surface Hf bonded to 5 O and N, and to F of the species; its sort is unchecked against measurements", "r²SCAN": 0.12, "HSE06": 0.13, "PBEsol": 0.12}, {"member": "hydroxylated monoclinic HfO₂(001), with 7.6 bridging OH per nm²", "note": "4f7/2 of surface Hf bonded to 6 O, and to F of the species; the mean of 1 at -0.12 and 2 at 0.49 in r²SCAN; its sort is unchecked against measurements", "r²SCAN": 0.29, "HSE06": 0.31, "PBEsol": 0.28}], "agreement": {"margin": 0.1, "all methods": {"on_each_member's_sign": {"agree": 4, "disagree": 0}, "on_each_pair's_order": {"agree": 5, "disagree": 0, "too_close_to_tell": 1}}, "HSE06 against r²SCAN": {"on_each_member's_sign": {"agree": 4, "disagree": 0}, "on_each_pair's_order": {"agree": 5, "disagree": 0, "too_close_to_tell": 1}, "mean_difference": 0.0175, "mean_absolute_difference_as_percent_of_the_mean_size": 5.1, "mean_absolute_difference_in_changes_between_members_as_percent_of_their_mean_size": 9.7}, "PBEsol against r²SCAN": {"on_each_member's_sign": {"agree": 4, "disagree": 0}, "on_each_pair's_order": {"agree": 5, "disagree": 0, "too_close_to_tell": 1}, "mean_difference": -0.01, "mean_absolute_difference_as_percent_of_the_mean_size": 2.9, "mean_absolute_difference_in_changes_between_members_as_percent_of_their_mean_size": 4.5}}}]}